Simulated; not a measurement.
{"formula": "Sc12Mg3Hf", "space_group": "P4/mmm", "property": "electric field gradients and quadrupole couplings", "method": {"name": "r²SCAN", "program": "dft", "known_error": "In our tests on 74 crystals, none a known magnet or with a U, 83 quadrupole couplings lay typically 10% from the measured ones, but small ones can be far off, and in four salts with nearly degenerate d orbitals Fe's Mössbauer splittings were mostly 1.6 to 3 times too large."}, "notes": ["The gradients are for atoms at rest. Vzz is the tensor's principal value of largest size. A coupling is the size of eQVzz/h, for the isotope's tabulated quadrupole moment Q (Stone, IAEA, INDC(NDS)-0833, 2021). A site's number counts its element's sites in the structure's order.", "Spin–orbit coupling is left out, which can move the gradients at and beside Hf. In our tests it moved some heavy elements' by next to nothing, and Bi's in Bi₂Se₃ by over half.", "The gradients are those of the magnetic state, whose order, uneven filling of the orbitals or slight distortion can give a site a gradient or an asymmetry that the structure's symmetry forbids. Where it makes a site's atoms differ, the largest is given. An NQR line leaves out the hyperfine field of that order, which would split it.", "The remaining notes are on the crystal's structure and ground state.", "r²SCAN can give a metal moments that are too large, or that the real one lacks, and can choose the wrong order."], "caution": "Some of these results are doubtful; see the notes after them.", "structure": {"cell": {"a": 4.61, "c": 18.357}, "sites": [["Sc", "1a", 0, 0, 0], ["Sc", "1b", 0, 0, 0.5], ["Sc", "2g", 0, 0, 0.2478], ["Sc", "4i", 0, 0.5, 0.126], ["Sc", "4i", 0, 0.5, 0.3792], ["Mg", "1c", 0.5, 0.5, 0], ["Mg", "2h", 0.5, 0.5, 0.251], ["Hf", "1d", 0.5, 0.5, 0.5]], "relaxed_in": "r²SCAN", "starting_structure": "a calculated one from the Alexandria database"}, "values": {"sites": {"Sc1": {"Vzz_1e21_V_per_m2": -0.91, "asymmetry": 0.0, "Vzz_axis": "along c", "isotope": "45Sc", "quadrupole_coupling_size_MHz": 4.83, "highest_NQR_line_MHz": 1.04}, "Sc2": {"Vzz_1e21_V_per_m2": 1.83, "asymmetry": 0.0, "Vzz_axis": "along c", "isotope": "45Sc", "quadrupole_coupling_size_MHz": 9.72, "highest_NQR_line_MHz": 2.08}, "Sc3": {"Vzz_1e21_V_per_m2": -0.9, "asymmetry": 0.0, "Vzz_axis": "along c", "isotope": "45Sc", "quadrupole_coupling_size_MHz": 4.79, "highest_NQR_line_MHz": 1.03}, "Sc4": {"Vzz_1e21_V_per_m2": -1.16, "asymmetry": 0.21, "Vzz_axis": "at right angles to c", "isotope": "45Sc", "quadrupole_coupling_size_MHz": 6.16, "highest_NQR_line_MHz": 1.32}, "Sc5": {"Vzz_1e21_V_per_m2": 0.19, "asymmetry": 0.54, "Vzz_axis": "at right angles to c", "isotope": "45Sc", "quadrupole_coupling_size_MHz": 1.0, "highest_NQR_line_MHz": 0.209}, "Mg1": {"Vzz_1e21_V_per_m2": -0.02}, "Mg2": {"Vzz_1e21_V_per_m2": 0.22, "asymmetry": 0.0, "isotope": "25Mg", "quadrupole_coupling_size_MHz": 1.08, "highest_NQR_line_MHz": 0.324}, "Hf": {"Vzz_1e21_V_per_m2": 3.6, "asymmetry": 0.0, "isotope": "177Hf", "quadrupole_coupling_size_MHz": 294, "highest_NQR_line_MHz": 62.9}}}, "ground_state": {"method": "r²SCAN", "program": "dft", "energy_above_hull_meV_per_atom": 63, "magnetic_order": "antiferromagnetic", "kind_of_order_is_decided_in_this_method": false}, "notes_on_the_results": {"notes": ["At Mg1, Mg2 and Hf, a coarser mesh of k-points may change the gradient by up to a quarter, or by 0.04 × 10²¹ V/m² where it is small.", "At Mg1 the asymmetry comes out as 0.00, and 25Mg's coupling and highest NQR line as 0.106 and 0.032 MHz. Only Vzz is given as a value, and it shows only that the gradient is near zero, since in a metal so small a one may be mostly the k-mesh's noise.", "The remaining notes are on the crystal's structure and ground state.", "The magnetic order is undecided, since the lowest states are too close to rank with confidence."]}, "run_times": {"this_property": ["r²SCAN single point with electric field gradients, 2 runs (32 atoms, spin-polarised): 66 s (128 k-points) and 2.6 min (98 k-points) on 16 vCPUs."]}}